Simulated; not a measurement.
{"material": "amorphous SiO₂/largely crystalline HfO₂ with an oxide layer of 75% Mg and 25% Ge", "family": "dipole layers between amorphous silica and largely crystalline hafnia", "design": {"dopant": "Ge", "codopant": "Mg", "share": 75}, "added_cations_1e14_per_cm2": {"Ge": 1.81, "Mg": 5.44}, "method": "Learned potentials made this structure. NEP89 quenched the two films, and PET-MAD relaxed them, and then, with every mass set to 25 u, melted the middle of the stack at 5000 K, held it at 3200 K for 4.5 ps, cooled it to 1400 K in 9 ps and then to 100 K, and relaxed it. r²SCAN at 500 eV (PAW, Γ point, dipole correction) then relaxed it for up to 12 steps, towards 0.12 eV/Å. Atoms tagged 0 stayed where the potentials put them, and those tagged 2 moved as one body. The undoped stacks' and crystalline oxides' values were calculated beforehand in the DFT code, with the same PAW files. A threshold shift is the vacuum step of a blank, which is the same stack with a layer of HfO₂, less this stack's.", "check_against_measurements": "This method missed its check: for six elements, differences between mean shifts were 0.32 V off, where 0.25 was allowed and predicting no change gives 0.44. That supports a large change's direction, and not its size. The other quantities are unchecked. No measured shift was compared for Ge.", "limits": "There is no silicon channel, gate metal or fixed charge, and the layer was put at the interface by hand. The potentials have no explicit long-range electrostatics. PET-MAD's energies favour large dipoles more than r²SCAN's do, so it probably exaggerates differences between layers. The slab's free faces can set its gap. The melt's height is fixed by an assumed volume for each oxide, which the added thickness mostly repeats.", "note": "This is one small glass. Its step scatters from glass to glass by 0.6 to 1.2 V, depending on the layer, so only the mean of many is a prediction. A state's shares are as the DFT code divides it among the atoms, and another division would give other shares.", "zero_of_the_shifts": "The blank only adds HfO₂ to HfO₂, which should shift nothing, yet its vacuum step lies 0.26 ± 0.05 V from that of the stack with no layer, for an unknown cause. So the zero of these shifts is unsure by about that much, and those from the blank were mostly more negative than the measured ones.", "threshold_shift_of_all_cells_V": {"mean": -0.305, "standard_error": 0.086, "cells": 127, "mean_from_the_stack_with_no_layer": -0.042}, "r2SCAN": {"vacuum_step_hafnia_less_silica_eV": -1.78, "slab_gap_eV": 3.148, "highest_filled_state_shares": {"O": 0.95, "Si": 0.03, "Hf": 0.0, "Mg": 0.02, "Ge": 0.0}, "lowest_empty_state_shares": {"O": 0.56, "Si": 0.1, "Hf": 0.04, "Mg": 0.08, "Ge": 0.22}, "threshold_shift_V": -0.223, "largest_force_left_eV_per_angstrom": 0.073, "dopants": {"Ge": {"effective_coordination_number": 3.87, "oxygen_bond_angstrom": 1.759, "share_of_its_oxygens_on_Si": 0.62, "share_of_its_oxygens_on_Hf": 0.38}, "Mg": {"effective_coordination_number": 4.21, "oxygen_bond_angstrom": 2.025, "share_of_its_oxygens_on_Si": 0.52, "share_of_its_oxygens_on_Hf": 0.68}}, "Si_O_Si_bridges": 41, "oxygens_on_one_Si": 14, "O_O_bonds": 0}, "structure_from_the_learned_potentials": {"cell_angstrom": [10.5, 10.5, 29.0], "elements": "O O Si O Si Si Si O O O O Si O O O O O O O Si O Si O Si O Si Si O O Si O Si O O O O O Si O O Si O Si Si O O Si O O O O Si Si O O O Si O Si O O O O O O O O Si O Si Si O Hf O O Hf O Hf O O Hf O Hf O O O O O Hf Hf O O Hf O O O O Hf O O Hf O O O O O O O Hf Hf O O O O Hf O Hf O Hf Hf O O Hf Hf Hf O O Hf O O Hf O Hf O O O O Hf O Hf O O O O O Mg O Mg Mg O O O O O Mg O Mg Ge O Ge O Mg", "tags": "011100011011011010010101011011011011110001000101111110110001100010011101221111111222212112211211212112111122122121222221122211212222211122112121111111111111111111", "positions_angstrom": [[1.367, 3.552, 9.24], [2.94, 4.537, 11.22], [6.489, 3.331, 9.951], [5.201, 5.098, 12.5], [2.68, 0.043, 7.445], [1.785, 3.06, 7.744], [7.221, 2.867, 6.129], [5.089, 6.731, 15.046], [9.165, 0.229, 10.75], [1.906, 1.447, 7.677], [8.735, 8.154, 10.674], [3.748, 5.789, 15.254], [5.672, 4.278, 8.832], [5.558, 0.083, 14.058], [7.529, 7.8, 15.463], [3.459, 10.0, 8.791], [6.607, 3.16, 13.643], [0.466, 3.497, 6.819], [2.461, 7.602, 8.771], [1.649, 1.863, 13.514], [6.526, 1.433, 5.728], [3.865, 8.3, 12.368], [8.234, 2.994, 7.481], [7.617, 0.44, 10.268], [9.153, 5.465, 6.751], [6.576, 6.514, 15.711], [7.87, 3.977, 14.282], [6.089, 9.77, 6.962], [7.366, 1.976, 9.744], [6.36, 9.86, 12.846], [8.081, 5.749, 9.069], [9.874, 9.228, 10.703], [0.376, 4.64, 11.536], [5.876, 3.805, 6.342], [1.049, 0.364, 13.483], [3.284, 6.825, 12.428], [7.202, 4.333, 11.109], [1.573, 3.7, 10.903], [10.291, 7.312, 8.064], [7.688, 7.738, 7.539], [4.943, 3.433, 7.652], [3.169, 4.866, 13.999], [8.811, 6.591, 7.872], [9.366, 3.856, 6.599], [3.839, 0.305, 6.297], [3.626, 8.768, 10.881], [5.399, 0.698, 6.694], [1.74, 2.409, 11.942], [8.902, 3.912, 13.064], [8.782, 3.483, 15.585], [5.438, 8.493, 12.633], [3.599, 5.265, 12.489], [9.981, 5.1, 12.811], [5.242, 8.067, 8.752], [0.43, 2.623, 14.228], [4.263, 4.633, 16.261], [3.756, 8.474, 9.323], [8.5, 3.417, 5.209], [6.584, 8.789, 8.129], [6.575, 0.192, 11.502], [0.155, 5.311, 14.306], [1.533, 9.385, 7.148], [3.312, 3.668, 7.442], [7.314, 9.8, 9.178], [5.382, 2.817, 11.131], [0.505, 9.265, 9.541], [5.182, 1.82, 7.884], [1.161, 9.294, 13.339], [0.423, 8.334, 14.491], [6.072, 3.784, 12.223], [1.046, 8.33, 8.327], [0.296, 8.888, 12.062], [8.416, 9.57, 22.256], [4.918, 0.506, 23.784], [8.376, 1.491, 20.047], [1.62, 10.378, 18.286], [0.539, 7.111, 17.361], [4.9, 5.115, 18.3], [1.33, 3.998, 16.51], [5.048, 9.258, 20.109], [9.993, 2.866, 19.601], [10.163, 5.438, 21.975], [1.411, 4.319, 22.26], [3.166, 0.182, 21.972], [3.164, 5.43, 21.966], [2.585, 6.865, 15.544], [10.166, 0.188, 21.964], [3.133, 3.849, 18.253], [1.433, 5.233, 18.379], [6.666, 6.906, 23.357], [1.414, 0.504, 23.785], [9.114, 6.41, 12.565], [4.937, 0.007, 18.406], [1.411, 2.947, 23.735], [8.289, 4.034, 20.169], [9.514, 1.865, 17.895], [4.91, 2.948, 23.738], [6.769, 9.725, 15.63], [3.163, 2.904, 21.778], [6.62, 1.262, 18.186], [6.612, 2.626, 19.743], [8.413, 5.758, 23.791], [3.269, 9.19, 18.364], [4.781, 1.481, 19.883], [1.391, 4.012, 20.099], [1.446, 9.285, 20.079], [10.164, 8.161, 21.778], [6.664, 8.159, 21.774], [6.78, 7.979, 19.639], [10.165, 6.908, 23.363], [4.915, 5.757, 23.78], [3.224, 6.345, 18.199], [10.166, 2.912, 21.777], [10.197, 9.574, 18.196], [3.166, 6.903, 23.353], [3.165, 8.156, 21.769], [10.166, 1.655, 23.358], [6.666, 0.187, 21.967], [6.666, 1.653, 23.362], [3.033, 2.515, 19.695], [8.447, 9.308, 20.13], [8.416, 0.505, 23.784], [1.415, 9.57, 22.256], [3.165, 1.653, 23.363], [10.223, 8.018, 19.583], [4.965, 4.05, 20.083], [8.414, 8.2, 23.73], [3.258, 7.736, 19.695], [4.914, 8.198, 23.728], [8.417, 2.946, 23.732], [4.914, 4.315, 22.259], [6.666, 5.434, 21.968], [8.415, 4.322, 22.262], [6.792, 9.216, 18.028], [5.185, 6.718, 19.638], [10.022, 4.534, 18.332], [1.417, 8.198, 23.729], [4.916, 9.569, 22.256], [6.72, 3.807, 18.042], [8.446, 0.171, 18.477], [1.417, 5.757, 23.786], [8.498, 6.914, 19.315], [6.66, 2.908, 21.781], [1.862, 9.64, 16.258], [7.731, 9.473, 13.607], [8.171, 6.351, 10.81], [4.96, 10.134, 16.405], [3.662, 10.492, 14.99], [8.172, 5.183, 18.51], [8.059, 0.458, 16.285], [1.32, 6.742, 19.826], [6.479, 6.218, 17.299], [2.847, 9.129, 13.399], [3.193, 1.26, 17.796], [8.937, 7.944, 13.767], [7.304, 5.371, 14.808], [3.059, 2.934, 16.377], [1.334, 7.971, 16.064], [2.918, 1.828, 14.55], [0.093, 3.876, 15.339], [1.255, 1.504, 19.512], [7.831, 2.373, 16.919]]}, "structure_after_r2SCAN": {"cell_angstrom": [10.5, 10.5, 29.0], "elements": "O O Si O Si Si Si O O O O Si O O O O O O O Si O Si O Si O Si Si O O Si O Si O O O O O Si O O Si O Si Si O O Si O O O O Si Si O O O Si O Si O O O O O O O O Si O Si Si O Hf O O Hf O Hf O O Hf O Hf O O O O O Hf Hf O O Hf O O O O Hf O O Hf O O O O O O O Hf Hf O O O O Hf O Hf O Hf Hf O O Hf Hf Hf O O Hf O O Hf O Hf O O O O Hf O Hf O O O O O Mg O Mg Mg O O O O O Mg O Mg Ge O Ge O Mg", "tags": "011100011011011010010101011011011011110001000101111110110001100010011101221111111222212112211211212112111122122121222221122211212222211122112121111111111111111111", "positions_angstrom": [[1.367, 3.552, 9.24], [2.966, 4.508, 11.189], [6.497, 3.321, 9.941], [5.224, 5.106, 12.466], [2.68, 0.043, 7.445], [1.785, 3.06, 7.744], [7.221, 2.867, 6.129], [5.13, 6.654, 15.032], [9.163, 0.212, 10.76], [1.906, 1.447, 7.677], [8.726, 8.139, 10.669], [3.784, 5.713, 15.221], [5.672, 4.278, 8.832], [5.565, 0.054, 14.048], [7.566, 7.716, 15.454], [3.459, 10.0, 8.791], [6.614, 3.129, 13.612], [0.466, 3.497, 6.819], [2.461, 7.602, 8.771], [1.659, 1.81, 13.478], [6.526, 1.433, 5.728], [3.851, 8.271, 12.356], [8.234, 2.994, 7.481], [7.62, 0.433, 10.272], [9.153, 5.465, 6.751], [6.616, 6.428, 15.693], [7.901, 3.907, 14.251], [6.089, 9.77, 6.962], [7.374, 1.966, 9.739], [6.354, 9.828, 12.832], [8.081, 5.749, 9.069], [9.867, 9.212, 10.699], [0.418, 4.621, 11.548], [5.876, 3.805, 6.342], [1.028, 0.322, 13.46], [3.275, 6.795, 12.41], [7.217, 4.318, 11.094], [1.594, 3.675, 10.896], [10.291, 7.312, 8.064], [7.688, 7.738, 7.539], [4.943, 3.433, 7.652], [3.202, 4.805, 13.957], [8.811, 6.591, 7.872], [9.366, 3.856, 6.599], [3.839, 0.305, 6.297], [3.61, 8.759, 10.877], [5.399, 0.698, 6.694], [1.765, 2.371, 11.915], [8.926, 3.867, 13.03], [8.804, 3.382, 15.544], [5.422, 8.467, 12.622], [3.616, 5.241, 12.456], [10.001, 5.065, 12.807], [5.242, 8.067, 8.752], [0.449, 2.586, 14.182], [4.291, 4.545, 16.217], [3.756, 8.474, 9.323], [8.5, 3.417, 5.209], [6.584, 8.789, 8.129], [6.576, 0.179, 11.503], [0.148, 5.268, 14.315], [1.533, 9.385, 7.148], [3.312, 3.668, 7.442], [7.314, 9.8, 9.178], [5.382, 2.814, 11.114], [0.505, 9.265, 9.541], [5.182, 1.82, 7.884], [1.15, 9.254, 13.325], [0.426, 8.272, 14.468], [6.083, 3.779, 12.204], [1.046, 8.33, 8.327], [0.285, 8.852, 12.052], [8.441, 9.391, 22.211], [4.943, 0.326, 23.738], [8.405, 1.336, 20.003], [1.632, 10.247, 18.247], [0.567, 6.987, 17.311], [4.932, 4.989, 18.263], [1.373, 3.921, 16.458], [5.078, 9.102, 20.062], [10.028, 2.713, 19.553], [10.189, 5.259, 21.929], [1.437, 4.14, 22.215], [3.191, 0.003, 21.926], [3.19, 5.25, 21.92], [2.624, 6.798, 15.483], [10.191, 0.008, 21.918], [3.171, 3.722, 18.205], [1.469, 5.096, 18.341], [6.691, 6.726, 23.311], [1.439, 0.325, 23.739], [9.132, 6.372, 12.554], [4.957, -0.132, 18.372], [1.436, 2.767, 23.689], [8.315, 3.881, 20.117], [9.551, 1.719, 17.851], [4.936, 2.768, 23.693], [6.778, 9.627, 15.598], [3.189, 2.724, 21.733], [6.645, 1.128, 18.146], [6.637, 2.483, 19.694], [8.438, 5.578, 23.745], [3.286, 9.062, 18.33], [4.805, 1.331, 19.844], [1.43, 3.86, 20.052], [1.47, 9.126, 20.031], [10.19, 7.981, 21.732], [6.69, 7.98, 21.728], [6.8, 7.834, 19.59], [10.191, 6.729, 23.317], [4.94, 5.577, 23.734], [3.246, 6.22, 18.155], [10.191, 2.732, 21.731], [10.216, 9.433, 18.164], [3.191, 6.723, 23.308], [3.19, 7.976, 21.724], [10.192, 1.475, 23.313], [6.692, 0.007, 21.921], [6.691, 1.473, 23.316], [3.066, 2.378, 19.643], [8.459, 9.155, 20.085], [8.442, 0.325, 23.739], [1.44, 9.39, 22.21], [3.191, 1.473, 23.317], [10.238, 7.865, 19.539], [4.984, 3.895, 20.034], [8.44, 8.02, 23.684], [3.268, 7.602, 19.648], [4.94, 8.018, 23.682], [8.442, 2.767, 23.686], [4.94, 4.135, 22.214], [6.691, 5.254, 21.923], [8.441, 4.142, 22.216], [6.808, 9.087, 17.984], [5.206, 6.572, 19.596], [10.06, 4.388, 18.282], [1.442, 8.019, 23.683], [4.942, 9.389, 22.21], [6.747, 3.674, 17.995], [8.467, 0.026, 18.438], [1.442, 5.578, 23.74], [8.521, 6.767, 19.27], [6.685, 2.728, 21.735], [1.876, 9.538, 16.23], [7.717, 9.395, 13.582], [8.193, 6.323, 10.814], [4.968, 10.019, 16.371], [3.67, 10.427, 14.969], [8.216, 5.034, 18.462], [8.085, 0.333, 16.241], [1.331, 6.594, 19.783], [6.509, 6.106, 17.272], [2.834, 9.09, 13.387], [3.213, 1.134, 17.763], [8.954, 7.894, 13.758], [7.358, 5.302, 14.792], [3.082, 2.837, 16.332], [1.353, 7.866, 16.023], [2.922, 1.752, 14.52], [0.11, 3.813, 15.316], [1.278, 1.364, 19.476], [7.868, 2.243, 16.871]]}, "run_times": ["melt and quench of 2 cells with the learned potential PET-MAD, 64 runs (162 atoms): 1,965 to 5,062 s each on 4 vCPUs (AMD EPYC, Intel Xeon).", "r²SCAN relaxation, 128 runs (162 atoms): 95 to 1,274 s each on 16 vCPUs (AMD EPYC, Intel Xeon).", "HSE06 single point, 3 runs (162 atoms): 422 to 584 s each on 16 vCPUs (AMD EPYC)."]}